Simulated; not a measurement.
{"formula": "Ni3TeO6", "space_group": "R3", "property": "orbital make-up of the electronic states", "method": {"name": "r²SCAN+U (U = 2.4 eV on Ni), with Löwdin's projections of the states", "program": "our DFT code", "known_error": "In our tests on eleven compounds of Cr to Ni, VASP's U, which acts on other orbitals than our DFT code's, gave the d states 1 to 9 points more of the valence edge, in one made the lowest empty state another band's, and moved the d states' centre up by up to 0.4 eV and the anion's p down by up to 0.6 in the five where those were compared, while another choice of orbitals often changes a share by 10 to 60% of itself."}, "notes": ["Our DFT code projects the states on free atoms' orbitals, made orthogonal by Löwdin's method, and our own script averages over energy, so counts and shares are approximate.", "A shell's centre is the mean energy of the middle 80% of its filled states, over all its element's atoms, and its marks are the means around their 10% and 90% points. Its count includes its share of the bonds, so a formally empty shell has one too.", "What a shell has below the lowest energy that is counted, as in the 2s bands of N, O and F, is left out, so its count can be short.", "Energies are from the valence-band top, and states are counted down to −12 eV, or −17 for Te 5s. A shell may have gaps between its marks, so its centre is a mean and needn't be a level. Weight in a distant band can pull a mark far out, and the centre too.", "The U lowers the filled states of the shell that it acts on and raises the empty ones, so these figures depend on its size.", "The shares of the highest filled and the lowest empty state are means over any states that are degenerate with them. Those within 0.3 eV can differ, since a flatter band nearby can outweigh that state.", "These states are calculated without spin–orbit coupling, which would split Te 5p.", "The remaining notes are on the crystal's structure and ground state.", "In our tests on oxides of divalent Mn or Ni, the gap in r²SCAN with a U was mostly too narrow, by up to 1.8 eV.", "r²SCAN+U can choose the wrong magnetic order, or give one to a crystal that really has none."], "caution": "Some of these results are doubtful; see the notes after them.", "values": {"filled_shells": {"Ni 3d": {"electrons_per_atom": 8.2, "centre_eV": -2.57, "lower_mark_eV": -5.2, "upper_mark_eV": -0.8}, "Te 5s": {"electrons_per_atom": 0.7, "centre_eV": -10.07, "lower_mark_eV": -10.4, "upper_mark_eV": -6.2}, "Te 5p": {"electrons_per_atom": 1.2, "centre_eV": -6.04, "lower_mark_eV": -6.9, "upper_mark_eV": -2.8}, "O 2p": {"electrons_per_atom": 5.1, "centre_eV": -3.24, "lower_mark_eV": -6.4, "upper_mark_eV": -0.7}}, "shares_within_0.3_eV_of_the_valence_band_top_percent": {"O 2p": 64, "Ni 3d": 33, "the rest": 2}, "shares_within_0.3_eV_of_the_conduction_band_bottom_percent": {"O 2p": 30, "Te 5s": 22, "Ni 3d": 2, "Te 5p": 1, "the rest": 45}, "shares_of_the_highest_filled_state_percent": {"O 2p": 67, "Ni 3d": 31, "the rest": 2}, "shares_of_the_lowest_empty_state_percent": {"O 2p": 26, "Te 5s": 21, "Ni 3d": 1, "Te 5p": 1, "the rest": 51}}, "structure": {"cell": {"a": 5.117, "c": 13.805}, "sites": [["Ni", "3a", 0, 0, 0], ["Ni", "3a", 0, 0, 0.2025], ["Ni", "3a", 0, 0, 0.4933], ["Te", "3a", 0, 0, 0.694], ["O", "9b", 0.0308, 0.6916, 0.764], ["O", "9b", 0.0405, 0.3706, 0.2694]], "relaxed_in": "r²SCAN+U (U = 2.4 eV on Ni)", "starting_structure": "a measured one from the Crystallography Open Database"}, "ground_state": {"method": "r²SCAN+U", "program": "our DFT code", "energy_above_hull_meV_per_atom": 0, "magnetic_order": "antiferromagnetic"}, "notes_on_the_results": {"notes": ["The rest of the states lies in shells that aren't named, such as most elements' outer s, or in no orbital, as between the atoms. At the conduction-band bottom it is so large that the named shells are a poor description. Most metals' empty p shells aren't projected on, so their neighbours' counts and shares take in part of that weight.", "The remaining notes are on the crystal's structure and ground state.", "Learned potentials relaxed some other structures of this formula and put them higher, and DFT didn't calculate them, so one may still be lower."]}, "run_times": {"this_property": ["Our DFT code, r²SCAN+U single point with density of states (20 atoms, 6×6×6 k-mesh, 13×13×13 k-mesh for the density of states, spin-polarised): 85 s on 16 vCPUs (AMD EPYC)."]}}